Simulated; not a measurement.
{"formula": "AgAuCl4", "space_group": "C2/c", "property": "point defect", "of": {"defect": "Sr on Ag's site"}, "method": {"name": "HSE06 supercell at one k-point, with the atoms held where r²SCAN+rVV10 left them after a search in PBEsol, and corrected for its size", "program": "VASP 6.6.1, with our DFT code for the band gap and the permittivities, and pydefect 0.10.1 for the correction"}, "notes": ["Charges from +1 to −1 were calculated, in a supercell of 60 atoms whose images lie 11.8 Å apart. There, at one mean-value k-point, away from Γ, VASP relaxed 14 defect structures with PBEsol, and then, with r²SCAN+rVV10, the best at each charge that the defect held. A relaxation stops, often at its first step in the second functional, once it is predicted to gain under 4 meV more in the first or 8 meV in the second, and that gain is counted. One that runs out of steps may have up to 50 meV left. The size correction (after Kumagai and Oba) uses a static permittivity of 5.8 to 8.4 by axis.", "Only the nearest neighbours are listed, so longer bonds may be left out.", "The remaining notes are on the crystal's structure and ground state.", "r²SCAN+rVV10 puts Cu's and Ag's filled d levels too high, so such a compound's gap is typically 1 to 2 eV too narrow, and can close."], "caution": "Some of these results are doubtful; see the notes after them.", "values": {"host_band_gap_eV": 1.77, "stable_charges": [1, 0], "further_charges_may_be_stable": true, "transition_levels": [{"charges": "+1/0", "above_valence_band_eV": null, "below_conduction_band_eV": null}]}, "structure": {"cell": {"a": 12.405, "b": 4.024, "c": 13.041, "beta": 117.84}, "sites": [["Ag", "4e", 0, 0.4836, 0.25], ["Au", "4a", 0, 0, 0], ["Cl", "8f", 0.1206, 0.016, 0.4087], ["Cl", "8f", 0.1404, 0.3197, 0.6502]], "relaxed_in": "r²SCAN+rVV10", "starting_structure": "a measured one from the Crystallography Open Database"}, "ground_state": {"method": "r²SCAN+rVV10", "program": "our DFT code", "energy_above_hull_meV_per_atom": 0, "magnetic_order": "none"}, "notes_on_the_results": {"notes": ["VASP then ran HSE06 on two of the defect's structures and on the perfect cell, with the atoms held. Those are the states that were stable in r²SCAN or might become so, and the hybrid hasn't tested any other charge. The valence-band top is the perfect cell's highest level, moved by r²SCAN's step from its k-point to the true top, and the gap of 1.8 eV is HSE06's by our DFT code. These values leave out spin–orbit coupling, which widens the ground state's gap by 0.03 eV.", "As the Fermi level rises through the gap, the defect's charge goes from +1 to 0. (+1/0) isn't settled: at a charge of 0, the study in r²SCAN, with self-interaction taken out, traps its electron, and the hybrid binds it less than that study does, and by under 0.6 eV if at all, on a structure from that study. It isn't known whether the defect can turn negative.", "Counting from the valence-band top, the study from r²SCAN+rVV10's energies, in the same gap, has (+1/0) at 1.03 eV. That study's energy at a charge of 0 isn't plain r²SCAN's, whose self-interaction tends to spread a carrier. The trapped electron's energy is taken from its orbital, as calculated in the same structure without that carrier. Not all of that study's levels are settled.", "At a charge of +1, it has 6 Cl at 2.87 to 2.98 Å, where Ag had 6 Cl at 2.68 to 2.87 Å.", "With self-interaction taken out, the study in r²SCAN traps an electron 0.74 eV from the conduction-band bottom, at a charge of 0. Methods can differ by half an eV or more on such a carrier, even on one structure.", "At a charge of −1 the extra electrons spread widely from each of the search's usual starting structures that settled in PBEsol, whose conduction band lies too low. A DX centre isn't ruled out.", "These further numbers aren't settled. A state at a charge of 0 isn't counted, since a carrier is bound less than in r²SCAN with its self-interaction taken out. If it is counted, then by HSE06's own states, at +1 and 0, (+1/0) lies 0.37 eV below the conduction-band bottom. The energy of so spread an electron depends on the cell. At its one k-point, the perfect crystal's lowest empty level lies 0.28 eV above the conduction-band bottom, and the electron gains up to 0.09 eV by exchange with itself.", "No starting structure put a second electron into the first one's distortion, so a state with two may lie lower than any here, which would deepen its level or add one."], "on_the_method": {"known_error": "Twenty donors' levels were 0.13 eV from measured ones on average, but the eight deeper than 0.1 eV were 0.3 off and the worst 1.2."}}, "run_times": {"this_property": ["Our DFT code, r²SCAN single point, 2 runs (12 atoms): 18 s (36 k-points) and 40 s (162 k-points) on 4 vCPUs (AMD EPYC).", "Our DFT code, r²SCAN single point with band energies (12 atoms, 108 k-points, bands at 146 k-points): 13 s on 16 vCPUs (AMD EPYC).", "Our DFT code, r²SCAN single point with band energies (12 atoms, 108 k-points, bands at 5 k-points): 27 s on 4 vCPUs (AMD EPYC).", "Our DFT code, HSE06 single point with band energies (12 atoms, 64 k-points, bands at 1 k-point): 3.6 min on 16 vCPUs (Intel Xeon).", "Our DFT code, r²SCAN single point with band energies (12 atoms, 100 k-points, bands at 4 k-points): 12 s on 4 vCPUs (Intel Xeon).", "Our DFT code, r²SCAN DFPT Γ-point phonons, permittivity and Born charges with their ground state (12 atoms, 162 k-points, further k-points of its own for the field's response): 90 s on 16 vCPUs (Intel Xeon).", "pydefect, finite-size charge corrections, 25 runs: 2 to 4 s each on 4 vCPUs, summing to 70 s.", "Its runs, timed or not, include those on the perfect crystal, and the semilocal search for the defect's structures."]}}